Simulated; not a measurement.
{"formula": "BaCoRuO6", "space_group": "P312", "property": "relaxed structure and formation energy", "method": {"name": "r²SCAN+U (U = 2.3 eV on Co)", "program": "dft", "known_error": "On oxides and halides with a U in our tests, it missed measured formation enthalpies by 0.03 eV per atom and volumes by 1% on average. Its competing phases and elements may have used one too. Put on one zero, their energies agreed within 0.13 meV per atom in nine of ten, but about one magnetic run in fifty ended in another state."}, "notes": ["A learned potential took the relaxation's first steps, and DFT finished it. No distortion of lower symmetry was looked for, except any that an order of spins or orbitals brings, so the crystal may be unstable against one.", "The hull is built from a list of measured and predicted phases of these elements, in the same method. Most of those were relaxed by a learned potential and then loosely by DFT, which in a few left the potential's cell as it was.", "The energies of the metals with a U, and of O₂, F₂ and Cl₂, each have a shift that is fitted to measured formation enthalpies.", "The formation energy is relative to bcc Ba, Co's fitted energy, hcp Ru and O₂'s fitted energy.", "Our list of phases has no other structure of this formula, so none was compared.", "Its gap is called direct or indirect in the zone of the magnetic cell, which is twice as large as the crystal's primitive cell and folds its bands.", "The calculation leaves out spin–orbit coupling, which is strong on Ru, and can change or remove the moments, and with them the order and any gap.", "r²SCAN+U can choose the wrong magnetic order, or give one to a crystal that really has none."], "caution": "Some of these results are doubtful; see the notes after them.", "structure": {"cell": {"a": 5.057, "c": 5.642}, "sites": [["Ba", "1a", 0, 0, 0], ["Co", "1d", "1/3", "2/3", 0.5], ["Ru", "1f", "2/3", "1/3", 0.5], ["O", "6l", 0.0024, 0.3978, 0.6873]], "relaxed_in": "r²SCAN+U (U = 2.3 eV on Co)", "before_relaxation": {"source": "a calculated one from the Alexandria database", "space_group": "P312", "cell": {"a": 5.132, "c": 5.685}, "sites": [["Ba", "1a", 0, 0, 0], ["Co", "1d", "1/3", "2/3", 0.5], ["Ru", "1f", "2/3", "1/3", 0.5], ["O", "6l", 0.0047, 0.4001, 0.6879]]}}, "values": {"formation_energy_eV_per_atom": -1.568, "energy_above_hull_meV_per_atom": 45, "band_gap_eV": 0.43, "gap_is_direct": false, "least_direct_gap_eV": 0.74, "density_g_per_cm3": 5.23, "volume_Å3_per_atom": 13.88, "magnetic_order": "antiferromagnetic", "kind_of_order_is_decided_in_this_method": true, "net_moment_μB_per_formula_unit": 0.0, "dimensions_of_bonding": 3, "is_polar": false, "nearest_neighbours_Å": {"Co–O": 1.87, "Ru–O": 1.88, "Ba–O": 2.67}, "neighbours": {"Ba": "6 O at 2.67 Å [BaO₆ octahedron, angles 81 to 99°; 6 more O at 3.52 Å]", "Co": "6 O at 1.87 Å [CoO₆ octahedron, angles 78 to 102°]", "Ru": "6 O at 1.88 Å [RuO₆ octahedron, angles 77 to 102°]", "O": "1 Co at 1.87 Å, 1 Ru at 1.88 Å (Co–O–Ru 102°) and 1 Ba at 2.67 Å"}, "shortest_distances_of_other_pairs_Å": {"Co–Ru": 2.92}, "lowest_mixture_of_other_formulas": [{"formula": "BaRuO4", "space_group": "P2_1/c", "share_of_atoms": 0.667, "formation_energy_eV_per_atom": -1.91, "structure_is_from": "Alexandria"}, {"formula": "Co3O4", "space_group": "Fd-3m", "share_of_atoms": 0.259, "formation_energy_eV_per_atom": -1.309, "structure_is_from": "the Materials Project"}, {"formula": "O2", "share_of_atoms": 0.074}], "energy_above_that_mixture_meV_per_atom": 45}, "notes_on_the_results": {"notes": ["Through its 6 O, Ba shares corners with 6 Co and 6 Ru. Through its 6 O, Co shares edges with 3 Ru, and corners with 6 Ba. Through its 6 O, Ru shares edges with 3 Co, and corners with 6 Ba.", "Occupations of the d shells' natural orbitals, out of 1 for each spin, with U = 2.3 eV on Co: Co, majority 0.98, 0.96 × 2, 0.38 × 2 and minority 0.99, 0.91 × 2, 0.37 × 2.", "The crystal has moments on Ru, which has no U, and in our tests on such compounds the gap in r²SCAN+U was typically a third of HSE06's."]}, "run_times": {"relaxation_and_ground_state": ["The learned potential PET-OMat, first guess at the structure, which DFT may not use (9 atoms): 7 s on 4 vCPUs (AMD EPYC).", "r²SCAN+U single point, 10 runs: from 11 s (9 atoms, 180 k-points, light settings) to 40 s (9 atoms, 8×8×8 k-mesh, spin-polarised) on 4 vCPUs (AMD EPYC), summing to 4.0 min.", "r²SCAN+U single point, 5 runs (18 atoms, spin-polarised): from 14 s (96 k-points, light settings) to 18 s (144 k-points, light settings) on 16 vCPUs (AMD EPYC), summing to 80 s.", "r²SCAN+U relaxation (9 atoms, 180 k-points, spin-polarised, 5 steps): 13 s on 16 vCPUs (AMD EPYC).", "r²SCAN+U single point, 4 runs (9 atoms, spin-polarised): from 24 s (81 k-points) to 2.1 min (294 k-points, light settings) on 4 vCPUs (AMD EPYC), summing to 3.8 min.", "r²SCAN+U single point, 2 runs (18 atoms, 147 k-points, spin-polarised, light settings): 14 to 25 s each on 16 vCPUs (AMD EPYC).", "r²SCAN+U relaxation, 2 runs (spin-polarised): 90 s (9 atoms, 7×7×7 k-mesh, 8 steps) and 1.9 min (18 atoms, 196 k-points, 6 steps) on 16 vCPUs (AMD EPYC).", "r²SCAN+U single point with band energies, 3 runs (18 atoms, 256 k-points, spin-polarised): from 20 s (bands at 22 k-points) to 50 s (bands at 87 k-points) on 16 vCPUs (AMD EPYC), summing to 98 s.", "Together these used 2.5 vCPU-hours."]}}